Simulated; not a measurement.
{"formula": "BaPt2Al5", "space_group": "Immm", "property": "orbital make-up of the electronic states", "method": {"name": "r²SCAN, with Löwdin's projections of the states", "program": "our DFT code", "known_error": "In our tests on 61 crystals, our DFT code and VASP agreed within 0.05 eV on a centre and 1 point on a share nine times in ten, but another choice of orbitals often changes a share by 10 to 60% of itself, and typically moves a centre by 0.1 eV, or by 0.3 for an early metal's d and 0.7 for a metal's p."}, "notes": ["Our DFT code projects the states on free atoms' orbitals, made orthogonal by Löwdin's method, and our own script averages over energy, so counts and shares are approximate.", "A shell's centre is the mean energy of the middle 80% of its filled states, over all its element's atoms, and its marks are the means around their 10% and 90% points. Its count includes its share of the bonds, so a formally empty shell has one too.", "Energies are from the Fermi level, and states are counted down to −12 eV, or −17 for Ba 5p and Al 3p. A shell may have gaps between its marks, so its centre is a mean and needn't be a level. Weight in a distant band can pull a mark far out, and the centre too.", "Densities of states are of both spins, and are converged to about 5%, except beside narrow peaks and in dips. Those at the Fermi level are averaged over about 0.1 eV, so beside a steep edge they take in its tail.", "The rest of the states lies in shells that aren't named, such as most elements' outer s, or in no orbital, as between the atoms. Most metals' empty p shells aren't projected on, so their neighbours' counts and shares take in part of that weight.", "The empty d shell of Ba is projected on for the shares, and not for the counts.", "The d shell of Ba is wide enough to take in part of the neighbours' states, so its weight at the Fermi level can be too high.", "These states are calculated without spin–orbit coupling, which would split Ba 5p and Pt 5d."], "structure": {"cell": {"a": 4.209, "b": 7.301, "c": 10.401}, "sites": [["Ba", "2a", 0, 0, 0], ["Pt", "4j", 0.5, 0, 0.2713], ["Al", "2d", 0.5, 0, 0.5], ["Al", "8l", 0, 0.1888, 0.3355]], "relaxed_in": "r²SCAN", "starting_structure": "a calculated one from the Open Quantum Materials Database"}, "values": {"filled_shells": {"Ba 5p": {"electrons_per_atom": 5.9, "centre_eV": -13.27, "lower_mark_eV": -13.4, "upper_mark_eV": -11.9}, "Pt 5d": {"electrons_per_atom": 9.1, "centre_eV": -4.4, "lower_mark_eV": -5.8, "upper_mark_eV": -2.5}, "Al 3p": {"electrons_per_atom": 2.2, "centre_eV": -3.4, "lower_mark_eV": -7.8, "upper_mark_eV": -0.6}}, "states_at_the_fermi_level_per_eV_per_atom": 0.27, "mean_states_per_eV_per_atom_in_ranges_from_the_fermi_level": {"−1.5 to 0 eV": 0.47, "−0.3 to 0 eV": 0.32, "0 to 0.3 eV": 0.25, "0 to 1.5 eV": 0.23}, "shares_at_the_fermi_level_percent": {"Al 3p": 56, "Pt 5d": 13, "Ba 5d": 13, "the rest": 18}, "states_at_the_fermi_level_per_eV_per_atom_of_its_element": {"Ba 5d": 0.29, "Pt 5d": 0.15, "Al 3p": 0.24}}, "ground_state": {"method": "r²SCAN", "program": "our DFT code", "energy_above_hull_meV_per_atom": 0, "magnetic_order": "none"}, "notes_on_the_results": {"notes": ["Within 1.5 eV of the Fermi level the density of states, per eV and atom and averaged over about 0.1 eV, is highest (0.62) at −1.05 eV. It stays above half of that from −2.23 to −0.12 eV, which reaches beyond those 1.5 eV. Within 1.5 eV of the Fermi level it is lowest (0.18) at +1.40 eV."]}, "run_times": {"this_property": ["Our DFT code, r²SCAN single point with density of states, 2 runs (8 atoms, 10×10×10 k-mesh, 18×18×18 k-mesh for the density of states): 31 to 32 s each on 16 vCPUs (AMD EPYC).", "Of these, the runs added for the analysis of the shells (methods run: r²SCAN) used 8.3 vCPU-minutes.", "Of these, the runs added for the analysis of the Fermi level (methods run: r²SCAN) used 8.5 vCPU-minutes.", "A calculation may also rest on runs that weren't added for it."]}}